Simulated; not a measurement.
{"formula": "Lu2Se3", "space_group": "Fddd", "property": "Bader charges", "method": {"name": "r²SCAN+rVV10, with Bader's analysis of the density", "program": "our DFT code", "known_error": "In our tests on over 100 crystals, our DFT code's and VASP's mean charges of an element differed by 0.01 e in the median, and by about 0.3 e at most, in perchlorates, where our DFT code's match a calculation with all the electrons."}, "notes": ["A Bader charge is not an oxidation state: in a salt it's usually smaller, and in an alloy it also counts how the atoms share the space.", "Our own script averages the atoms' charges, and gives any maximum of the density on a bond between two like atoms of a non-metal or metalloid to those atoms.", "The remaining notes are on the crystal's structure and ground state.", "The gap in r²SCAN+rVV10 is typically 20 to 30% too narrow, by our tests."], "caution": "The crystal's structure or ground state is in some doubt; see the notes after the results.", "values": {"mean_charges_e": {"Lu": 1.91, "Se": -1.27}, "mean_basin_volumes_Å3": {"Lu": 14.3, "Se": 34.6}}, "structure": {"origin_choice": 2, "cell": {"a": 7.962, "b": 11.194, "c": 23.798}, "sites": [["Lu", "16g", 0.125, 0.125, 0.0413], ["Lu", "16g", 0.125, 0.125, 0.3771], ["Se", "16e", 0.3709, 0.125, 0.125], ["Se", "32h", 0.1198, 0.3734, 0.2068]], "relaxed_in": "r²SCAN+rVV10", "starting_structure": "a calculated one from the Materials Project"}, "ground_state": {"method": "r²SCAN+rVV10", "program": "our DFT code", "energy_above_hull_meV_per_atom": 0, "magnetic_order": "none"}, "notes_on_the_results": {"notes": ["The remaining notes are on the crystal's structure and ground state.", "Learned potentials relaxed some other structures of this formula and put them higher, and DFT didn't calculate them, so one may still be lower."]}, "run_times": {"this_property": ["Our DFT code, r²SCAN+rVV10 single point with Bader charges (20 atoms, 96 k-points): 38 s on 16 vCPUs (AMD EPYC)."]}}